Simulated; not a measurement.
{"formula": "Ag2Au3Zn7", "space_group": "P2/m", "property": "plasma frequency and Fermi velocity", "method": {"name": "r²SCAN", "program": "The DFT code and BoltzTraP2 26.3.1", "known_error": "In our tests on 28 metals, its plasma frequencies missed the measured ones by 13% in the median and were mostly too high, most of all in the magnets Fe and FeSn, at 1.7 and 2.6 times the measured."}, "notes": ["BoltzTraP2 interpolated the bands from 6109 irreducible k-points. The sums over the Fermi surface are at 300 K, without spin–orbit coupling. The plasma frequency is Drude's, unscreened. All electrons are taken to have one mean free path λ, which isn't calculated. Correlations that make electrons heavier are left out."], "values": {"plasma_frequency_eV": 7.04, "rms_fermi_velocity_1e5_m_per_s": 11.9, "resistivity_times_mean_free_path_1e-16_ohm_m2": 12.2, "lowest_plasma_frequency_eV": 5.3, "highest_plasma_frequency_eV": 8.72, "resistivity_times_mean_free_path_along_best_axis_1e-16_ohm_m2": 8.44, "resistivity_times_mean_free_path_along_worst_axis_1e-16_ohm_m2": 22.1}, "structure": {"cell": {"a": 4.335, "b": 2.791, "c": 16.135, "beta": 97.32}, "sites": [["Ag", "2m", 0.1498, 0, 0.2914], ["Au", "1a", 0, 0, 0], ["Au", "2n", 0.3006, 0.5, 0.6057], ["Zn", "1e", 0.5, 0.5, 0], ["Zn", "2m", 0.2279, 0, 0.4534], ["Zn", "2m", 0.3995, 0, 0.8124], ["Zn", "2n", 0.0805, 0.5, 0.1459]], "relaxed_in": "r²SCAN", "starting_structure": "a calculated one from the Alexandria database"}, "ground_state": {"method": "r²SCAN", "program": "dft", "energy_above_hull_meV_per_atom": 90, "magnetic_order": "none"}, "notes_on_the_results": {"notes": ["The plasma frequency is 8.72 eV along a, 6.66 along b and 5.30 normal to the ab plane, with a root mean square of 7.04. On their own k-mesh, these sums have 0.22 states per eV and atom at the Fermi level.", "The resistivity times λ is 8.44 × 10⁻¹⁶ Ω m² along a, 12.3 along b and 22.1 normal to the ab plane, with a harmonic mean of 12.2."]}, "run_times": {"this_property": ["r²SCAN single point with band energies, 18 runs (12 atoms, 224 k-points): from 11 s (bands at 296 k-points) to 67 s (bands at 764 k-points) on 16 vCPUs, summing to 11 min.", "BoltzTraP2, band interpolation and Boltzmann transport, 4 runs (12 atoms, 8 bands): from 13 s (296 irreducible k-points) to 30 s (2,155 irreducible k-points) on 4 vCPUs (Intel Xeon), summing to 76 s.", "BoltzTraP2, band interpolation and Boltzmann transport (12 atoms, 8 bands, 6,109 irreducible k-points): 95 s on 32 vCPUs (Intel Xeon).", "Together these used 4.0 vCPU-hours."]}}